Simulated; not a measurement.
{"fragment": "MoBr3", "formula": "MoBr3", "face": "Mo(321)", "about": "Part of a network of reactions for the thermal atomic layer deposition of Mo on itself. The slab was cut from the crystal at rev-vdW-DF2's lattice (a = 3.149 Å), and is 8.2 Å thick, with its lowest 45% of atoms held. It has narrow (110) terraces, between close-packed steps. In rev-vdW-DF2's tests of this slab with Cl, CO and an adatom, a finer k-mesh than the energies' moved an energy of adsorption by up to 0.02 eV (0.9%), a wider cell (where the site was the same) by 0.010 eV (0.5%), and more held layers by 0.007 eV (0.4%), where the percentages are of those energies' mean size.", "method": "Plane-wave PAW DFT. rev-vdW-DF2 made the structures and vibrations, from starts that learned potentials proposed, and r²SCAN+rVV10, optB88-vdW and RPBE are single points on those structures. optB88-vdW is close kin to rev-vdW-DF2, so their agreement shows little, and RPBE has no dispersion, so it binds large fragments too weakly. A star marks what is adsorbed. Each fragment is alone in its cell on a clean face, where a film that grows is crowded and rough. Energies are electronic, with no zero-point energy unless they say so. The slab is Mo66, with its lowest 30 atoms held, in a cell of 1.11 nm² by 25 Å, with a dipole correction. Its k-mesh is 2×2 shifted for structures and 3×3 for energies, which are extrapolated from a Gaussian smearing of 0.2 eV. Each energy had a search for lower electronic states. rev-vdW-DF2's also tested for a magnet, and the other methods have spin only where it found one. Free molecules and solids were relaxed in rev-vdW-DF2 too, in cells and meshes of their own, and each method has one cutoff for them and the slab. Atoms count as bonded within 1.22 times the sum of their covalent radii plus 0.1 Å, and hollows of different stacking aren't told apart. Wavenumbers are with the slab held still, so by the reduced mass the stretch of a bond to one of its atoms is too low, by up to about half where that atom is much the lighter.", "search": "The learned potential PET-MAD relaxed 112 starts, which were made by docking it at random sites. It then tried 64 changes to the lowest. Another learned potential relaxed 144 more starts. DFT relaxed 5 of the proposed structures.", "known_errors": ["Against 9 binding energies of H, O and small molecules on Ru, Rh and Ir, derived from measurements, the mean absolute error was 0.33 eV (29% of the mean size) in rev-vdW-DF2, 0.49 (43%) in r²SCAN+rVV10, 0.33 (29%) in optB88-vdW and 0.29 (25%) in RPBE. In rev-vdW-DF2, all of them were too strong. RPBE's error is mostly that of NH₃ and two alkanes, which it binds too weakly or not at all. In rev-vdW-DF2, 7 differences between them of over 0.2 eV (0.61 on average) were 25% off, and 100% had the right sign. So rev-vdW-DF2 missed our pass mark (0.2 eV and 25%, with differences under 50% off and 85% right in sign). Trends between faces are barely tested. No measured case had a halogen, a precursor or a large ligand, or was on Mo or a compound.", "In all 26 whole reactions that were checked against tabulated enthalpies (of metal halides, carbonyls and RuO₄), all four methods put the way from the gaseous precursor to the film too far uphill, by a mean 1.6 to 1.9 eV a molecule (47% to 57% of the mean size). Their spread doesn't show this error, and how it's shared among the steps is unknown.", "A random 75 early fragments were searched again, about three times as hard and from another seed. In rev-vdW-DF2 that found a state over 0.1 eV lower (3% of a mean formation energy) in 6 of them, by at most 0.8 eV. The larger ones among them had had about 50 to 65 starts on PET-MAD, where later ones have 112."], "first_starts_that_became_something_else_on_PET-MAD": {"MoBr2* + Br*": 51, "MoBr* + 2 Br*": 29, "Mo* + 3 Br*": 12}, "adsorption_energy_eV": {"reaction": "MoBr3(g) → MoBr3*", "unpaired_electrons_in_the_gas": 3, "rev-vdW-DF2": -6.02, "r²SCAN+rVV10": -6.06, "optB88-vdW": -5.92, "RPBE": -4.1, "range": "1.96 eV, 35% of their mean size (0.14 eV without RPBE)", "signs": "agree"}, "formation_energy_eV": {"reaction": "Mo(solid) + 3 HBr(g) → MoBr3* + 1.5 H2(g)", "rev-vdW-DF2": -5.14, "r²SCAN+rVV10": -5.62, "optB88-vdW": -5.35, "RPBE": -3.74, "range": "1.88 eV, 38% of their mean size (0.48 eV without RPBE)", "signs": "agree"}, "desorption": {"about": "Whole, by detailed balance with an ideal gas, assuming that every collision sticks with no barrier, on 15 sites a nm². It may react sooner. The adsorbate's atoms vibrate harmonically on a rigid slab, with imaginary modes and those under 50 cm⁻¹ raised to that, which understates the entropy of what is loosely bound.", "°C": [200, 300, 400], "rev-vdW-DF2_zero_point_change_on_adsorbing_eV": 0.02, "free_energy_of_adsorption_at_10_Pa_eV": {"rev-vdW-DF2": [-4.57, -4.29, -4.0], "r²SCAN+rVV10": [-4.61, -4.32, -4.04], "optB88-vdW": [-4.47, -4.18, -3.9], "RPBE": [-2.65, -2.36, -2.07]}, "log10_rate_constant_per_s": {"rev-vdW-DF2": [-45.1, -34.1, -26.4], "r²SCAN+rVV10": [-45.5, -34.4, -26.7], "optB88-vdW": [-44.0, -33.2, -25.6], "RPBE": [-24.5, -17.1, -11.9], "range": [21.0, 17.3, 14.8], "range_without_RPBE": [1.5, 1.2, 1.1]}}, "in_rev-vdW-DF2": {"bonded": "Mo to 4 Mo; Br to 2 Mo; Br to 3 Mo; Br to 1 Mo", "bonds_to_the_slab_Å": {"Mo1–Mo(s)": [2.32, 2.56, 3.03, 3.42], "Br2–Mo(s)": [2.72, 2.72], "Br3–Mo(s)": [2.75, 2.84, 2.88], "Br4–Mo(s)": [2.62]}, "own_bonds_Å": {"Mo1–Br2": 2.63, "Mo1–Br3": 2.79, "Mo1–Br4": 2.75}, "bader_charge_e": -1.12, "bader_charges_e": {"Mo1": 0.49, "Br2": -0.53, "Br3": -0.52, "Br4": -0.55}, "work_function_eV": {"clean": 4.45, "with_it": 4.46}, "d_band_centre_of_the_bonded_atoms_when_clean_eV": -0.18, "largest_move_of_a_slab_atom_Å": 0.2, "wavenumbers_cm-1": "38 49 69 77 78 99 111 123 131 136 180 196", "structure_Å": "Mo1 0.00 0.00 1.23; Br2 1.14 2.08 2.37; Br3 0.64 -2.71 1.33; Br4 -2.39 -0.94 2.20; Mo(s) -1.48 -1.45 -1.49; Mo(s) 1.50 -0.97 -0.61; Mo(s) -0.56 1.01 -0.78; Mo(s) 2.45 1.37 0.09; Mo(s) 0.47 3.40 0.10; Mo(s) 0.58 -3.36 -1.47; Mo(s) -1.47 -4.10 0.03; Mo(s) -3.31 -2.22 0.10"}, "doubts": ["Some of these results are doubtful; see the notes after them."], "notes_on_the_results": {"doubts": ["In DFT 4 of its 5 starts didn't stay whole, and the lowest of those became MoBr* + 2 Br*, so this minimum may be a high and short-lived one, whose energy is no guide to how strongly the face binds it."]}, "run_times": ["a search for a fragment's poses with the learned potential PET-MAD (70 atoms): 445 s on 16 vCPUs (Intel Xeon).", "relaxations with a learned potential, and not DFT (70 atoms): 17 s on one shared H100.", "rev-vdW-DF2 relaxation of a slab, 6 runs (66 to 70 atoms): 29 to 166 s each on 16 vCPUs (AMD EPYC, Intel Xeon).", "rev-vdW-DF2 single point on a slab, with a search for lower electronic states, 3 runs (66 to 70 atoms): 16 to 416 s each on 16 vCPUs (AMD EPYC).", "r²SCAN+rVV10 single point on a slab, with a search for lower electronic states, 2 runs (66 to 70 atoms): 117 to 300 s each on 16 vCPUs (AMD EPYC).", "optB88-vdW single point on a slab, with a search for lower electronic states, 2 runs (66 to 70 atoms): 36 to 46 s each on 16 vCPUs (AMD EPYC).", "RPBE single point on a slab, with a search for lower electronic states, 2 runs (66 to 70 atoms): 34 to 50 s each on 16 vCPUs (AMD EPYC).", "rev-vdW-DF2 force constants of an adsorbate by finite differences in the DFT code (70 atoms): 288 s on 16 vCPUs (AMD EPYC)."]}